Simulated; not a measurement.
{"formula": "Sc2ZrCoCu2Al3", "space_group": "Amm2", "property": "magnetic moments under pressure", "method": {"name": "r²SCAN, from cells of slightly less and more volume with the shape and atoms relaxed, at 0 K", "program": "dft", "known_error": "In our tests of r²SCAN on three strongly magnetic metals, the net moment's fall with pressure was within 12% of the measured one in two of them, but three times too small in YFe₂, and in 29 crystals whose d ln m/d ln V was 1 or more, another meta-GGA found no magnetic order in half, and typically differed by a factor of two in the rest."}, "notes": ["The remaining notes are on the crystal's structure and ground state.", "r²SCAN puts the magnetic metals Cr, Fe and Co too low in energy beside many of their compounds, so one that has been made can seem unstable, most of all where that element is among its competing phases.", "r²SCAN can give a metal moments that are too large, or that the real one lacks, and can choose the wrong order."], "values": {"log_moment_slope_with_log_volume": 3.48, "hydrostatic_bulk_modulus_GPa": 114}, "structure": {"cell": {"a": 4.003, "b": 11.348, "c": 6.457}, "sites": [["Sc", "4d", 0, 0.2042, 0], ["Zr", "2a", 0, 0, 0.3912], ["Co", "2a", 0, 0, 0.7977], ["Cu", "4e", 0.5, 0.1669, 0.2977], ["Al", "2b", 0.5, 0, 0.037], ["Al", "4e", 0.5, 0.1189, 0.6779]], "relaxed_in": "r²SCAN", "starting_structure": "a calculated one from the Open Quantum Materials Database"}, "ground_state": {"method": "r²SCAN", "program": "dft", "energy_above_hull_meV_per_atom": 31, "magnetic_order": "ferromagnetic"}, "notes_on_the_results": {"notes": ["With 2% less and more volume (steps of 0.02 in ln V), and the shape and atoms relaxed, in the same magnetic order, the pressure changes by +2.38 and −2.19 GPa, which is a bulk modulus of 114 GPa. Each 1% of volume changes a by 0.31%, b by 0.34% and c by 0.35%.", "The integral of the spin density's size, which is 0.15 μB per atom, changes by −7.23% when squeezed and by +6.67% when stretched, so d ln m/d ln V is 3.48. The net moment changes by −0.051 and +0.042 μB per formula unit."]}, "run_times": {"this_property": ["r²SCAN relaxation in a fixed cell, 8 runs (9 atoms, 648 k-points, spin-polarised): from 31 s (2 steps) to 65 s (5 steps) on 16 vCPUs (AMD EPYC), summing to 5.5 min."]}}